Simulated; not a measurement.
{"formula": "KVO(PO4)", "space_group": "P2_12_12_1", "property": "piezoelectric response", "method": {"name": "r²SCAN+U (U = 1 eV on V), from the Berry phases and stresses of strained cells, the Born charges and the vibrations at Γ, at 0 K, with those charges from Berry phases, and with the electronic permittivity in HSE06, in its magnetic order", "program": "dft", "known_error": "In our tests of r²SCAN on three crystals like wurtzite, d₃₃ was 2 to 20% from the measured one, and a soft crystal's coefficients, or those whose electrons' and atoms' parts largely cancel, can be much further off; none of those tests was on a magnet."}, "notes": ["Perturbation theory here doesn't take r²SCAN with spin, so the electronic permittivity, on which k² and g rest in part, is HSE06's. In our tests HSE06's electronic permittivity was 5% below the measured one in MnO, and 7 to 25% below PBEsol+U's in four oxides.", "The coefficients are the independent ones of one domain, in Voigt's notation, with x along a and y in the plane of a and b. e is for a held strain, and d for a free crystal. Both change sign in the inverted crystal.", "The remaining notes are on the crystal's structure and ground state.", "r²SCAN+U can choose the wrong magnetic order, or give one to a crystal that really has none.", "A U can give moments to a compound with one d electron that really has none, as it does the metal SrVO₃, and VO₂, whose ions really pair."], "caution": "The crystal's structure or ground state is in some doubt; see the notes after the results.", "structure": {"cell": {"a": 7.327, "b": 7.65, "c": 8.369}, "sites": [["K", "4a", 0.1163, 0.0366, 0.2399], ["V", "4a", 0.1165, 0.4452, 0.8842], ["P", "4a", 0.1226, 0.3122, 0.5956], ["O", "4a", 0.0305, 0.9119, 0.814], ["O", "4a", 0.0673, 0.1249, 0.5564], ["O", "4a", 0.0836, 0.3075, 0.0243], ["O", "4a", 0.1775, 0.402, 0.4388], ["O", "4a", 0.2233, 0.6773, 0.2226]], "relaxed_in": "r²SCAN+U (U = 1 eV on V)", "starting_structure": "a calculated one from the Materials Project"}, "values": {"largest_longitudinal_e_C_per_m2": 0.1, "largest_longitudinal_d_pC_per_N": 2.1, "largest_shear_d_pC_per_N": 4.3, "size_of_hydrostatic_d_pC_per_N": 0.0, "largest_longitudinal_g_mV_m_per_N": 43.1, "largest_thickness_coupling_k2_percent": 0.3, "largest_shear_thickness_coupling_k2_percent": 0.9, "largest_clamped_film_e31f_C_per_m2": 0.12, "largest_harvesting_figure_GPa": 0.34, "e_C_per_m2": {"e14": -0.11, "e25": -0.09, "e36": -0.07}, "d_pC_per_N": {"d14": -4.3, "d25": -3.7, "d36": -2.8}, "elastic_constants_GPa": {"C11": 72.9, "C12": 17.9, "C13": 22.6, "C22": 56.3, "C23": 40.2, "C33": 74.2, "C44": 25.4, "C55": 23.0, "C66": 24.0}}, "ground_state": {"method": "r²SCAN+U", "program": "dft", "energy_above_hull_meV_per_atom": 26, "magnetic_order": "ferromagnetic", "kind_of_order_is_decided_in_this_method": false}, "notes_on_the_results": {"notes": ["The longitudinal e is largest in size along (x, y, z) = (0.58, 0.58, 0.58), at −0.10 C/m². Of that, 0.00 comes from the electrons with the atoms held, and −0.10 from the atoms' shifts, to which the vibration at 1042 cm⁻¹ (62% O and 35% P, by kinetic energy) gives −0.08.", "A plate's most nearly longitudinal thickness vibration has a coupling k² of up to 0.3%, with the plate's normal along (x, y, z) = (0.61, 0.58, 0.53). Along it, the static permittivity with the cell held is 5.4, and the stiffness against stretching is 72 GPa. A shear thickness vibration's k² is up to 0.9%, with the normal along (x, y, z) = (0.74, 0.67, 0.00). Its motion is along (x, y, z) = (0.00, 0.00, 1.00), with an e of 0.10 C/m² in size and a stiffness at zero field of 24.0 GPa. The static permittivity along that normal is 5.1.", "In a film that its substrate holds in the plane, the transverse coefficient e₃₁,f, which is the charge on its faces for a stretch in the plane, is up to 0.12 C/m² in size, with the film's normal along (x, y, z) = (0.85, 0.37, 0.37). With that normal, e₃₁,f is +0.12 C/m² for a stretch along (x, y, z) = (−0.02, −0.68, 0.74), against −0.01 for one across that. Of the +0.12, −0.03 comes from the electrons with the atoms held, and +0.15 from the atoms' shifts, to which the vibration at 1042 cm⁻¹ (62% O and 35% P, by kinetic energy) gives +0.20. The harvesting figure e₃₁,f²/ε is up to 0.34 GPa, with the normal along (x, y, z) = (0.89, 0.32, 0.32), where the film's relative permittivity is 4.8.", "In size, the largest longitudinal d is 2.1 pC/N, along (x, y, z) = (0.58, 0.58, 0.58). The largest voltage coefficient g of a plate with electrodes on its faces, which is d over the free crystal's permittivity, both along its normal, is 43.1 mV m/N, along (x, y, z) = (0.61, 0.56, 0.55). The largest shear coefficient of any cut is 4.3 pC/N in size, with the field along a, and the shear in the plane normal to the field. The crystal isn't polar, so an equal pressure on all sides gives no polarisation.", "For comparison, the crystal was relaxed again and calculated wholly in PBEsol, with a U of 2.4 eV on V. Its volume there is 0.4% larger. Its gap on the k-mesh is then 2.73 eV. That gives a largest longitudinal e of 0.11 C/m² and d of 2.6 pC/N. That relaxation, and any run in PBEsol with phonons or Berry phases, count in this record's times, but not in its values.", "The remaining notes are on the crystal's structure and ground state.", "The crystal lies 26 meV per atom above another structure of this formula, a measured one (COD 1001464) in space group Pna2_1.", "The magnetic order is undecided, since the lowest states are too close to rank with confidence.", "The gap depends on the order: in r²SCAN+U and on the same k-points, another state, with opposed spins and no net moment, has a gap that is 0.08 eV wider."]}, "run_times": {"this_property": ["r²SCAN+U finite-difference Γ-point phonons with their ground state (32 atoms, 36 k-points, spin-polarised): 12 min on 16 vCPUs (AMD EPYC).", "r²SCAN+U single point with Berry-phase polarisation, 56 runs (32 atoms, spin-polarised): from 28 s (48 k-points) to 77 s (4×4×4 k-mesh) on 16 vCPUs, summing to 38 min.", "HSE06 single point (32 atoms, 3×3×3 k-mesh, spin-polarised): 7.2 min on 16 vCPUs (AMD EPYC).", "HSE06 DFPT permittivity and Born charges with their ground state (32 atoms, 3×3×3 k-mesh, further k-points of its own for the field's response, spin-polarised): 10 min on 32 vCPUs (AMD EPYC).", "PBEsol+U single point, 2 runs (32 atoms, 24 k-points, spin-polarised): 24 to 45 s each on 4 vCPUs.", "PBEsol+U single point (32 atoms, 96 k-points, spin-polarised): 31 s on 16 vCPUs (AMD EPYC).", "PBEsol+U search for the lowest filling of the orbitals (32 atoms, 8 k-points, spin-polarised, light settings): 16 s on 4 vCPUs (AMD EPYC).", "PBEsol+U relaxation (32 atoms, 24 k-points, spin-polarised, 5 steps): 19 s on 16 vCPUs (AMD EPYC).", "PBEsol+U single point with band energies, 2 runs (32 atoms, 96 k-points, spin-polarised): 32 s (bands at 12 k-points) and 41 s (bands at 55 k-points) on 16 vCPUs (AMD EPYC).", "PBEsol+U DFPT Γ-point phonons, permittivity and Born charges with their ground state (32 atoms, 36 k-points, further k-points of its own for the field's response, spin-polarised): 5.7 min on 16 vCPUs (Intel Xeon).", "PBEsol+U single point with Berry-phase polarisation, 7 runs (32 atoms, 48 k-points, spin-polarised): 19 to 28 s each on 16 vCPUs (AMD EPYC), summing to 2.6 min.", "Together these used 23 vCPU-hours."]}}